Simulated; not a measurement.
{"formula": "C12H12Br2CdN2", "space_group": "C2/c", "property": "effective masses", "method": {"name": "r²SCAN+rVV10 without spin–orbit coupling or phonons, as the bare bands' conductivity masses, averaged over each edge's carriers at 300 K", "program": "The DFT code and BoltzTraP2 26.3.1"}, "notes": ["A carrier's mass is the harmonic mean over directions.", "The distance to the next band is the least at one k-point, among the states within 0.1 eV of the edge.", "Values are capped at 50 mₑ. A heavier mass is only rough, and the interpolation's noise can make it far too light.", "Coordinates of k are in the reciprocal axes of the conventional cell.", "The remaining notes are on the crystal's structure and ground state.", "The gap in r²SCAN+rVV10 is typically 20 to 30% too narrow, by our tests."], "caution": "Some of these results are doubtful; see the notes after them.", "structure": {"cell": {"a": 17.894, "b": 10.426, "c": 7.254, "beta": 108.5}, "sites": [["N", "8f", 0.0685, 0.235, 0.3974], ["H", "8f", 0.0586, 0.0845, 0.83], ["H", "8f", 0.1588, 0.3369, 0.5847], ["H", "8f", 0.205, 0.1281, 0.2435], ["H", "8f", 0.1802, 0.1864, 1.0036], ["H", "8f", 0.243, 0.1432, 0.7087], ["H", "8f", 0.2654, 0.0883, 0.1015], ["Cd", "4e", 0, 0.42, 0.25], ["C", "8f", 0.0393, 0.1203, 0.3257], ["C", "8f", 0.0818, 0.0079, 0.3898], ["C", "8f", 0.1392, 0.2413, 0.5326], ["C", "8f", 0.1563, 0.0135, 0.5281], ["C", "8f", 0.1851, 0.134, 0.601], ["C", "8f", 0.2044, 0.1043, 0.0961], ["Br", "8f", 0.0951, 0.4125, 1.0024]], "relaxed_in": "r²SCAN+rVV10", "starting_structure": "a measured one from the Crystallography Open Database"}, "values": {"electron_mass_mₑ": 9.4, "electron_masses_by_direction_mₑ": {"along c": 3.7, "normal to the bc plane": 26, "along b": "over 50"}, "electron_density_of_states_mass_mₑ": 9.2, "effective_density_of_conduction_states_at_300_K_per_cm3": 7e+20, "conduction_bottom_at": "Γ", "distance_to_the_next_conduction_band_eV": 0.03, "hole_mass_mₑ": 10, "hole_masses_by_direction_mₑ": {"at 2° from c": 4.0, "along b": 43, "at 2° from the normal to the bc plane": "over 50"}, "hole_density_of_states_mass_mₑ": 13, "effective_density_of_valence_states_at_300_K_per_cm3": 1.2e+21, "valence_top_at": "near k = (0.6, 0.33, 0.2)", "distance_to_the_next_valence_band_eV": 0.0}, "ground_state": {"method": "r²SCAN+rVV10", "program": "dft", "energy_above_hull_meV_per_atom": 145, "magnetic_order": "none"}, "notes_on_the_results": {"notes": ["Electrons, whose edge lies at Γ: 3.74 mₑ along c, 25.7 normal to the bc plane and 73 along b, with a harmonic mean of 9.38. Their density-of-states mass, with all bands and valleys, is 9.16 mₑ. At the edge's own wavevector, the next band lies 0.14 eV higher. Among the states within 0.1 eV of the edge, that vertical distance falls to about 0.03 eV.", "Holes, whose edge lies at a point near k = (0.6, 0.33, 0.2): 4.00 mₑ at 2° from c, 43.0 along b and 62 at 2° from the normal to the bc plane, with a harmonic mean of 10.4. Their density-of-states mass, with all bands and valleys, is 13.1 mₑ. At the edge's own wavevector, the next band lies 0.12 eV lower. Among the states within 0.1 eV of the edge, that vertical distance falls to zero."], "on_the_method": {"known_error": "We have no test on bands as narrow as its electrons' and holes', whose masses depend strongly on the functional, and whose real carriers often hop as small polarons."}}, "run_times": {"this_property": ["r²SCAN+rVV10 single point with band energies, 7 runs (58 atoms, 24 k-points): from 10 s (bands at 1 k-point) to 69 s (bands at 320 k-points) on 16 vCPUs, summing to 4.6 min.", "BoltzTraP2, band interpolation and Boltzmann transport (58 atoms, 9 bands, 467 irreducible k-points): 12 s on 4 vCPUs (AMD EPYC).", "Together these used 74 vCPU-minutes."]}}